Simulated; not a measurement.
{"formula": "CrO2", "space_group": "P4_2/mnm", "property": "optical response and colour of a metal", "method": {"name": "r²SCAN+U (U = 1 eV on Cr)", "program": "dft", "known_error": "In our tests on 21 metals, its reflectance near 633 nm missed the measured one by 4 percentage points in the median, but by 19 to 28 in copper, TiN and AuAl₂, and in an earlier test by 38 in VN."}, "notes": ["The spectrum is that of independent particles, without local fields or spin–orbit coupling. The free electrons' damping isn't calculated, but taken as 0.1 eV. The transitions between bands are smeared by 0.1 eV, and their lifetimes, which would smooth peaks and dips, are left out.", "A reflectance is a flat surface's at normal incidence, and the colour is that of its mirror reflection in daylight. They and ε are means over polarisations. The film is free-standing and has that mean ε, and the sunlight is AM1.5G. The sphere is far smaller than the wavelength, and a value for a range is a mean over photon energy. The dip is the lowest clear local minimum from 390 to 750 nm, and its place is only rough.", "These are the figures of the magnetic order that is given, and can change much with that order. The plasma energy and colour can be far off if the moments are false.", "The lowest plasmon is taken as the first energy at which ε₁ rises through zero with an ε₂ under 2, or under 5 if that zero is sharp. The strongest peak of energy loss can lie far higher. Over 8 eV ε₁ often grazes zero, so the plasmon can be many eV wide, and another zero could have counted. Its energy hasn't been tested against measurement.", "The remaining notes are on the crystal's structure and ground state.", "r²SCAN+U can choose the wrong magnetic order, or give one to a crystal that really has none."], "caution": "The crystal's structure or ground state is in some doubt; see the notes after the results.", "structure": {"cell": {"a": 4.41, "c": 2.925}, "sites": [["Cr", "2a", 0, 0, 0], ["O", "4f", 0.3025, 0.3025, 0]], "relaxed_in": "r²SCAN+U (U = 1 eV on Cr)", "starting_structure": "a calculated one from the Open Quantum Materials Database"}, "values": {"unscreened_plasma_energy_of_free_electrons_eV": 2.07, "least_unscreened_plasma_energy_over_polarisations_eV": 1.8, "polarisation_of_plasmon_and_onset": "across c", "lowest_plasmon_eV": 10.29, "interband_onset_eV": null, "reflectance_percent": {"450 nm": 16, "550 nm": 13, "633 nm": 14, "650 nm": 17}, "permittivity_at_633_nm": {"ε1": 1.2, "ε2": 2.3}, "dip_in_reflectance": {"wavelength_nm": 600, "reflectance_percent": 10}, "interband_ε2": {"0.5 eV": 16, "0.75 eV": 16, "1 eV": 16, "1.25 eV": 11, "1.5 eV": 7.4, "2 eV": 2.0, "3 eV": 1.3, "5 eV": 7.6}, "colour_CIELAB": {"L*": 42, "a*": -1, "b*": -8, "C*": 8}, "sunlight_absorbed_by_an_opaque_piece_percent": 68, "daylight_through_a_10_nm_film_percent": 81, "width_of_hyperbolic_range_eV": 0.0, "absorption_of_a_small_sphere_in_water_um2_per_um3": {"400 to 700 nm": 9.9, "700 to 1350 nm": 16}, "mean_interband_ε2_from_800_to_2500_nm": 13}, "measured": ["Measured on CrO2 (rutile, P42/mnm): plasma energy 2 eV (film, approximate, decoupled (unscreened) plasma energy, optical reflectivity)."], "ground_state": {"method": "r²SCAN+U", "program": "dft", "energy_above_hull_meV_per_atom": 0, "magnetic_order": "ferromagnetic"}, "notes_on_the_results": {"notes": ["The free electrons' plasma energy is 2.07 eV (2.2 across c and 1.8 along c). The plasmon is given for light polarised across c, where the crystal conducts best. That polarisation's ε₁ first rises through zero at 0.75 eV, but with an ε₂ of 16 that is too damped to count as a plasmon. The lowest zero that is sharp, or has little loss, is the plasmon at 10.29 eV.", "Up to 8 eV, the mean ε₂ of the transitions between bands has local peaks of 8.3 at 4.8 eV and 7.9 at 6.2 eV. For light polarised across c, the ε₂ of the transitions between bands is already over 1 at 0.3 eV, the lowest energy that is looked at, so no onset is given. A clear window, in which it stays under 1 just above the plasmon, is looked for only where the plasmon lies under 5 eV.", "At 633 nm, by axis, ε is 0.93 + 2.7i across c and 1.7 + 1.4i along c. Depending on the polarisation, it reflects 17% across c and 7% along c, a contrast of 10 points.", "Between 0.5 and 5 eV, a small sphere of it in water absorbs with its most prominent peak at 1.72 eV, where its cross-section for each volume is 30 μm² per μm³ and ε is −0.74 + 2.9i for the polarisation that absorbs most. By 5 eV that cross-section has risen further, to 39. The sphere's plasmon needs ε₁ near −3.5 and a small ε₂.", "From 6.51 eV to 7.83 eV, ε₁ is negative for one polarisation and positive for another, and that is the widest of several such stretches. But to count as hyperbolic it has to be larger in size than ε₂ in both, and no such range is 0.05 eV wide. Within that stretch it comes nearest at 7.16 eV, where ε is −1.1 + 4.9i across c and 1.5 + 6.2i along c.", "The remaining notes are on the crystal's structure and ground state.", "The crystal's relaxation began in space group Pnnm with 6 atoms in the primitive cell, and ended within 0.03 Å of the higher symmetry of space group P4_2/mnm.", "The crystal comes out as a metal with its U, which suits insulators: a U favours moments, and an order of charges or orbitals that would open a gap can be missed."]}, "run_times": {"this_property": ["r²SCAN+U single point with independent-particle optics (6 atoms, 1,536 k-points, 768-point k-mesh for the optics, 61 bands, k·p interpolation between the k-points, spin-polarised): 46 s on 4 vCPUs (Intel Xeon)."]}}